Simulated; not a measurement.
{"formula": "TiIrO4", "space_group": "Pc", "property": "refractive index and optical absorption", "method": {"name": "r²SCAN by independent particles, moved to HSE06's gap, without excitons, local fields, phonons or spin–orbit coupling", "program": "dft", "known_error": "In our test on PbTe, whose gap spin–orbit coupling nearly closes, this method falsely made it a solar cell of 28% efficiency."}, "notes": ["Spin–orbit coupling, which is left out, may change the gap and this spectrum.", "The onsets share the error of HSE06's gap. In our one test on a magnet of a 4d or 5d metal HSE06's gap was about 2 eV wider than the measured one, and in 44 magnetic insulators of 3d metals it missed by 0.7 eV on average.", "The remaining notes are on the crystal's structure and ground state.", "The magnetic orders were compared without spin–orbit coupling, which is strong on Ir, and can change which is lowest.", "r²SCAN can choose the wrong magnetic order, or give one to a crystal that really has none."], "caution": "Some of these results are doubtful; see the notes after them.", "values": {"refractive_index_at_long_wavelengths": 3.68, "electronic_permittivity": 13.6, "refractive_index_at_589_nm": 2.23, "refractive_index_at_589_nm_by_polarisation": {"at 35° from b": 1.92, "at 41° from c": 2.2, "at 56° from a": 2.84}, "birefringence_at_long_wavelengths": 0.62, "birefringence_at_589_nm": 0.922, "abbe_number": null, "onset_of_direct_absorption_at_1_per_μm_eV": 1.13, "onset_above_band_gap_eV": 0.09, "onset_of_direct_absorption_at_10_per_μm_eV": 1.19, "direct_absorption_at_589_nm_per_μm": 39, "efficiency_of_an_ideal_solar_cell_0.5_μm_thick_by_direct_absorption_percent": 29.8}, "structure": {"cell": {"a": 5.492, "b": 9.224, "c": 5.503, "beta": 114.04}, "sites": [["Ti", "2a", 0, 0.1213, 0], ["Ti", "2a", 0.4773, 0.3708, 0.9505], ["Ir", "2a", 0.4986, 0.1271, 0.4768], ["Ir", "2a", 0.9937, 0.3777, 0.489], ["O", "2a", 0.1372, 0.2279, 0.3287], ["O", "2a", 0.1508, 0.2734, 0.8436], ["O", "2a", 0.3421, 0.0236, 0.1188], ["O", "2a", 0.3526, 0.4781, 0.635], ["O", "2a", 0.6418, 0.2778, 0.3243], ["O", "2a", 0.6551, 0.2225, 0.8342], ["O", "2a", 0.8366, 0.4731, 0.1329], ["O", "2a", 0.8519, 0.0282, 0.6423]], "relaxed_in": "r²SCAN", "starting_structure": "a calculated one from the Alexandria database"}, "ground_state": {"method": "r²SCAN", "program": "dft", "energy_above_hull_meV_per_atom": 67, "magnetic_order": "antiferromagnetic"}, "notes_on_the_results": {"notes": ["Spin–orbit coupling takes much of r²SCAN's gap, so this spectrum, which lacks it, may be far from the real one.", "Every transition is moved up by 0.92 eV, which makes the least direct gap 1.13 eV, as in HSE06. The band gap in HSE06 is 1.04 eV, and without phonons nothing is absorbed between the two.", "The transition across r²SCAN's least direct gap is weak: its Kane energy 2|p|²/m is 0.02 eV, as a mean over polarisations. No transition at that point up to 3.0 eV higher has a mean Kane energy of 1 eV. But absorption is strong just above that gap, so the transition across the least direct gap doesn't describe the edge.", "The polarisations' onsets lie close together: their spread, from where one reaches 1 per μm to where all do, is 0.01 eV.", "Up to 8 eV, the mean ε₂, smoothed by 0.1 eV, has peaks of 20 at 1.4 eV, 7.9 at 3.9 eV and 6.4 at 6.2 eV.", "Light of 589 nm lies above the direct gap, so the index there is the real part of a complex one, which we haven't tested and which can change fast with the wavelength. The mean index doesn't rise from 656 nm to 486, where it is 2.51 and 2.17, so it has no Abbe number.", "Sunlight (AM1.5G) offers 46.0 mA/cm² above the band gap of 1.04 eV, of which a film 500 nm thick on a mirror, with no reflection at its front, absorbs 43.2 by direct transitions. With only the radiative loss of a perfect absorber with that gap, a film's efficiency would be 29.8%. That is as uncertain as the absorption near the edge.", "The shift exceeds the gap that it corrects, so the strength of the absorption near the edge is uncertain. Where that absorption is strong, the index is uncertain too, even at long wavelengths. In a magnet one shift for all transitions is crude, and those within an ion's own shell, which colour many such crystals, are missing. If p, d or f levels of Ir form a band edge, spin–orbit coupling mixes them, which can brighten a weak or forbidden transition, though not one that parity forbids.", "HSE06 can hold up moments and open a false gap in a compound of a 4d or 5d metal that is really a metal, as many ruthenates and molybdates are.", "The remaining notes are on the crystal's structure and ground state.", "The crystal's relaxation began in space group I4_1md with 12 atoms in the primitive cell, and didn't keep that symmetry.", "Against the structure on which the magnetic orders were first compared, the lowest one's relaxation shifts atoms by up to 0.14 Å.", "Without a U, the gap in r²SCAN of a compound with moments on an open d shell can be several times too narrow."]}, "run_times": {"this_property": ["HSE06 single point with band energies (48 atoms, 16 k-points, bands at 6 k-points, spin-polarised): 3.4 min on 32 vCPUs (AMD EPYC).", "r²SCAN single point with independent-particle optics (48 atoms, 192 k-points, 96-point k-mesh for the optics, 413 bands, k·p interpolation between the k-points, spin-polarised): 9.2 min on 16 vCPUs (AMD EPYC).", "r²SCAN single point with independent-particle optics (48 atoms, 192 k-points, 1 k-point for the optics, 134 empty bands, spin-polarised): 27 min on 16 vCPUs (AMD EPYC).", "Together these used 11 vCPU-hours."]}}